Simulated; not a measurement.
{"formula": "Ce5Nd3N8", "space_group": "R-3m", "property": "relaxed structure and formation energy", "method": {"name": "r²SCAN", "program": "our DFT code", "known_error": "On compounds of trivalent lanthanides with 4f in the core in our tests, it missed measured volumes by 1.5% and five formation enthalpies by 0.1 eV per atom on average. Its competing phases and elements may have used any of our builds. Put on one zero, their energies agreed within 0.13 meV per atom in nine of ten, but about one magnetic run in fifty ended in another state."}, "notes": ["A learned potential took the relaxation's first steps, and DFT finished it. No distortion of lower symmetry was looked for, except any that an order of spins or orbitals brings, so the crystal may be unstable against one.", "The hull is built from a list of measured and predicted phases of these elements, in the same method. Most of those were relaxed by a learned potential and then loosely by DFT, which in a few left the potential's cell as it was.", "The states at the Fermi level are averaged over about 0.1 eV.", "A label such as Ce1 counts that element's sites, in the structure's order.", "The formation energy is relative to fcc Ce, double hcp Nd and N₂ molecules.", "Our list of phases has no other structure of this formula, so none was compared.", "Nd is calculated as trivalent, with its 4f electrons held in the core, so their moment and levels are left out. Its PAW file is pslibrary's, regenerated with an added f projector that was set by agreement with VASP.", "Holding 4f in the core leaves false steps in formation energy from one lanthanide to the next. The energy above the hull mostly cancels these steps. r²SCAN leaves the 4f electron of trivalent Ce at the Fermi level, which can make an insulator a metal. A partly filled 4f shell has several states in r²SCAN, and a calculation can end in one that is up to 0.1 eV per atom above the lowest. A frozen 4f shell overstates the lanthanides' contraction.", "r²SCAN can give a metal moments that are too large, or that the real one lacks, and can choose the wrong order.", "The moment on Ce is the spin alone, without the orbital moment, which opposes the spin and is usually larger."], "caution": "Some of these results are doubtful; see the notes after them.", "structure": {"cell": {"a": 7.212, "c": 17.679}, "sites": [["Ce", "3a", 0, 0, 0], ["Ce", "3b", 0, 0, 0.5], ["Ce", "9d", 0.5, 0, 0.5], ["Nd", "9e", 0.5, 0, 0], ["N", "6c", 0, 0, 0.2455], ["N", "18h", 0.1639, 0.8361, 0.0859]], "relaxed_in": "r²SCAN", "before_relaxation": {"source": "a calculated one from the Alexandria database", "space_group": "R-3m", "cell": {"a": 7.194, "c": 17.626}, "sites": [["Ce", "3a", 0, 0, 0], ["Ce", "3b", 0, 0, 0.5], ["Ce", "9d", 0.5, 0, 0.5], ["Nd", "9e", 0.5, 0, 0], ["N", "6c", 0, 0, 0.2441], ["N", "18h", 0.1634, 0.8366, 0.0867]]}}, "values": {"formation_energy_eV_per_atom": -1.671, "energy_above_hull_meV_per_atom": 1, "band_gap_eV": 0.0, "states_at_fermi_level_per_eV_per_atom": 0.68, "unenhanced_sommerfeld_coefficient_mJ_per_K2_per_mol_of_atoms": 1.59, "density_g_per_cm3": 7.79, "volume_Å3_per_atom": 16.59, "magnetic_order_without_the_4f_moments_of_Nd": "ferromagnetic", "kind_of_order_is_decided_in_this_method": false, "net_moment_without_the_4f_moments_of_Nd_μB_per_formula_unit": 3.08, "dimensions_of_bonding": 3, "is_polar": false, "nearest_neighbours_Å": {"Ce–N": 2.51, "Nd–N": 2.59}, "neighbours": {"Ce1": "6 N at 2.55 Å, 6 Nd at 3.61 Å and 6 Ce at 3.61 Å [CeN₆ octahedron]", "Ce2": "6 N at 2.55 Å, 6 Ce at 3.61 Å and 6 Nd at 3.61 Å [CeN₆ octahedron]", "Ce3": "6 N at 2.51 Å, 8 Ce at 3.61 Å and 4 Nd at 3.61 Å [CeN₆ octahedron]", "Nd": "6 N (4 at 2.59 and 2 at 2.60 Å), 8 Ce at 3.61 Å and 4 Nd at 3.61 Å [NdN₆ octahedron]", "N1": "3 Ce at 2.51 Å and 3 Nd at 2.60 Å", "N2": "4 Ce (2 at 2.51 and 2 at 2.55 Å) and 2 Nd at 2.59 Å"}, "lowest_mixture_of_other_formulas": [{"formula": "CeNdN2", "space_group": "R-3m", "share_of_atoms": 0.75, "formation_energy_eV_per_atom": -1.664, "structure_is_from": "the Materials Project"}, {"formula": "CeN", "space_group": "Fm-3m", "share_of_atoms": 0.25, "formation_energy_eV_per_atom": -1.7, "structure_is_from": "the Materials Project"}], "energy_above_that_mixture_meV_per_atom": 1}, "notes_on_the_results": {"notes": ["Through their 6 N, Ce1 and Ce2 each share edges with 6 Ce and 6 Nd, and corners with 6 Ce (Ce–N–Ce 177°). Through its 6 N, Ce3 shares edges with 8 Ce and 4 Nd, and corners with 6 Nd. Through its 6 N, Nd shares edges with 8 Ce and 4 Nd, and corners with 6 Ce.", "The relaxed crystal is itself among the listed phases, one from Alexandria.", "The magnetic order is undecided, since the lowest states are too close to rank with confidence."]}, "run_times": {"relaxation_and_ground_state": ["The learned potential PET-OMat, first guess at the structure, which DFT may not use (16 atoms): 8 s on 4 vCPUs (AMD EPYC).", "Our DFT code, r²SCAN single point, 8 runs (16 atoms): from 20 s (5×5×5 k-mesh, light settings) to 40 s (128 k-points, spin-polarised, light settings) on 4 vCPUs (Intel Xeon), summing to 4.5 min.", "Our DFT code, r²SCAN single point, 14 runs (spin-polarised): from 6 s (16 atoms, 4×4×4 k-mesh, light settings) to 1.9 min (32 atoms, 196 k-points) on 16 vCPUs, summing to 5.8 min.", "Our DFT code, r²SCAN relaxation (16 atoms, 196 k-points, spin-polarised, 6 steps): 39 s on 16 vCPUs (Intel Xeon).", "Our DFT code, r²SCAN single point with band energies (16 atoms, 392 k-points, bands at 101 k-points, spin-polarised): 18 s on 16 vCPUs (AMD EPYC).", "Together these used 2.1 vCPU-hours."]}}